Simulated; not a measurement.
{"formula": "ThB2C", "space_group": "R-3m", "property": "Seebeck coefficient against doping and temperature", "of": {"carriers": "holes"}, "method": {"name": "Boltzmann equation at a constant relaxation time, on HSE06's bands with spin–orbit coupling, as our own script fitted them to its levels and r²SCAN's", "program": "The DFT code and BoltzTraP2 26.3.1", "known_error": "In our tests on five undoped semimetals at 300 K, it had the wrong sign in two, and missed the measured coefficients by 8 to 79 μV/K, while it gave another, Fe₂VAl, a false gap of about 1 eV. In later tests with the DFT code on ScAs and WSi₂, whose bands overlap by over 1 eV, it had the right signs, and missed their small coefficients by up to 7 μV/K. Our only test on a doped crystal whose bands overlap by over 0.1 eV in r²SCAN was Cu₃SbSe₄, which is really a semiconductor, and there it missed measured coefficients by up to 370 μV/K."}, "notes": ["Each mass is that of one parabolic band with as many holes and the same conductivity or Seebeck coefficient. Those are of the holes alone, and count the undoped crystal's own among them.", "The values without an axis are for grains of all orientations side by side.", "While one sign of carrier conducts, the coefficient depends on how the relaxation time changes with energy, and not on its length. The second set of values has scattering in proportion to the density of states, which in doped crystals missed measurements by more, nearly always falling short, and sometimes had the wrong sign. Among undoped semimetals it had the measured sign in CoSi, NbP, NbAs, TaAs and ScAs, but on r²SCAN's bands not in Fe₂VAl.", "Doping only moves the Fermi level in the static crystal's bands, which is crude at 10²¹ per cm³. Phonon drag and polarons are left out, and whether the crystal can be so doped or so heated isn't calculated."], "caution": "Some of these results are doubtful; see the notes after them.", "structure": {"cell": {"a": 6.7, "c": 11.484}, "sites": [["Th", "3a", 0, 0, 0], ["Th", "6c", 0, 0, 0.3157], ["B", "18g", 0.2767, 0, 0.5], ["C", "9d", 0.5, 0, 0.5]], "relaxed_in": "r²SCAN", "starting_structure": "a calculated one from the Materials Project"}, "values": {"seebeck_coefficient_microvolt_per_K": null}, "ground_state": {"method": "r²SCAN", "program": "dft", "energy_above_hull_meV_per_atom": 0, "magnetic_order": "none"}, "notes_on_the_results": {"notes": ["The interpolation misses further points by about 23 meV, which is more than our check allows. So the figures are only a guide, and aren't counted as this crystal's values.", "The bands are r²SCAN's, corrected by a fit to HSE06's own levels at 78 k-points. Near the edges the fit misses a point that is left out of it by about 30 meV, on average.", "The bands have an overlap of 0.73 eV, against an overlap of 0.66 eV in r²SCAN with spin–orbit coupling. A narrow gap or an overlap can change much with the method, and these results with it. HSE06 places f bands only roughly, so these results would be unreliable if the narrow f bands of Th lay near a band edge, which this calculation doesn't tell.", "Within 0.3 eV of their top, the valence bands have maxima at a point near k = (0, 0, 1.04) (2 valleys) and at Γ (one valley, 0.11 eV lower). Here k is in the reciprocal axes of the conventional cell. Near the valence band's top the fit misses one of HSE06's own levels by 32 meV, so a valley there may be only the fit's, and the holes' masses and coefficients may be well off. Valleys with a barrier of under 15 meV between them count as one.", "BoltzTraP2 interpolated the bands from 813 k-points that symmetry leaves distinct, and misses further points in and around the overlap by about 23 meV.", "If the real crystal has a gap, even HSE06 may leave it too narrow or closed, since the structure was relaxed without one, which can move the bonds that set it.", "The undoped crystal's own electrons and holes change the coefficient by 10 μV/K or more up to 10²¹ per cm³ at 300 K, up to 10²¹ at 600 K and up to 10²¹ at 900 K, and the second set's often at heavier doping and lower temperature too. Those values, of which some even have their sign reversed, hang on the overlap, and on giving electrons and holes the same relaxation time.", "The undoped values hang on the overlap, and the coefficient above all on the assumption that electrons and holes have the same relaxation time.", "No doping that was calculated gives the coefficient the carriers' own sign, so they have no power factor."]}, "run_times": {"this_property": ["r²SCAN+SOC single point with band energies, 11 runs (12 atoms, 400 k-points): from 8 s (bands at 8 k-points) to 45 s (bands at 136 k-points) on 16 vCPUs, summing to 5.4 min.", "Gaussian-process model of a hybrid's correction to the bands, 5 runs: 2 to 3 s each on 4 vCPUs (AMD EPYC), summing to 11 s.", "HSE06+SOC single point with band energies, 4 runs (12 atoms, 50 k-points, light settings): from 2.0 min (bands at 20 k-points) to 3.0 min (bands at 16 k-points) on 16 vCPUs (Intel Xeon), summing to 9.8 min.", "BoltzTraP2, band interpolation and Boltzmann transport (12 atoms, 10 bands, 813 irreducible k-points): 35 s on 4 vCPUs (AMD EPYC).", "BoltzTraP2, band interpolation and search for valleys (12 atoms, 10 bands, 813 irreducible k-points): 28 s on 4 vCPUs (AMD EPYC).", "Together these used 4.1 vCPU-hours."]}}